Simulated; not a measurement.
{"formula": "SrH2", "space_group": "Pnma", "property": "orbital make-up of the electronic states", "method": {"name": "r²SCAN, with Löwdin's projections of the states", "program": "our DFT code", "known_error": "In our tests on 61 crystals, our DFT code and VASP agreed within 0.05 eV on a centre and 1 point on a share nine times in ten, but another choice of orbitals often changes a share by 10 to 60% of itself, and typically moves a centre by 0.1 eV, or by 0.3 for an early metal's d and 0.7 for a metal's p."}, "notes": ["Our DFT code projects the states on free atoms' orbitals, made orthogonal by Löwdin's method, and our own script averages over energy, so counts and shares are approximate.", "A shell's centre is the mean energy of the middle 80% of its filled states, over all its element's atoms, and its marks are the means around their 10% and 90% points. Its count includes its share of the bonds, so a formally empty shell has one too.", "Energies are from the valence-band top, and states are counted down to −12 eV. A shell may have gaps between its marks, so its centre is a mean and needn't be a level. Weight in a distant band can pull a mark far out, and the centre too.", "The shares of the highest filled and the lowest empty state are means over any states that are degenerate with them. Those within 0.3 eV can differ, since a flatter band nearby can outweigh that state.", "The rest of the states lies in shells that aren't named, such as most elements' outer s, or in no orbital, as between the atoms. Most metals' empty p shells aren't projected on, so their neighbours' counts and shares take in part of that weight.", "The empty d shell of Sr is projected on for the shares, and not for the counts.", "The d shell of Sr is wide enough to take in part of the neighbours' states, so its weight in the filled states can be too high.", "The remaining notes are on the crystal's structure and ground state.", "The gap in r²SCAN is typically 20 to 30% too narrow, by our tests."], "values": {"filled_shells": {"H 1s": {"electrons_per_atom": 1.6, "centre_eV": -1.15, "lower_mark_eV": -2.3, "upper_mark_eV": -0.5}}, "shares_within_0.3_eV_of_the_valence_band_top_percent": {"H 1s": 70, "Sr 4d": 28, "the rest": 2}, "shares_within_0.3_eV_of_the_conduction_band_bottom_percent": {"Sr 4d": 86, "H 1s": 2, "the rest": 12}, "shares_of_the_highest_filled_state_percent": {"H 1s": 70, "Sr 4d": 27, "the rest": 3}, "shares_of_the_lowest_empty_state_percent": {"Sr 4d": 85, "H 1s": 1, "the rest": 15}}, "structure": {"cell": {"a": 6.347, "b": 3.842, "c": 7.301}, "sites": [["Sr", "4c", 0.2393, 0.25, 0.1119], ["H", "4c", 0.3551, 0.25, 0.4281], ["H", "4c", 0.473, 0.25, 0.8224]], "relaxed_in": "r²SCAN", "starting_structure": "a measured one, of the deuterated compound, from the Crystallography Open Database"}, "ground_state": {"method": "r²SCAN", "program": "our DFT code", "energy_above_hull_meV_per_atom": 0, "magnetic_order": "none"}, "run_times": {"this_property": ["Our DFT code, r²SCAN single point with density of states, 2 runs (12 atoms, 112 k-points, 1,080-point k-mesh for the density of states): 9 s each on 16 vCPUs (AMD EPYC).", "Of these, the runs added for the analysis of the shells (methods run: r²SCAN) used 2.4 vCPU-minutes.", "Of these, the runs added for the analysis of the band edges (methods run: r²SCAN) used 2.4 vCPU-minutes.", "A calculation may also rest on runs that weren't added for it."]}}